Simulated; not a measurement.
{"series": "Y through openings in monolayer 1T-PtS₂", "what_changes": "the opening", "about": "These values are gathered from the members' own records, and the series may have further members that aren't given here. A pair of members is compared in the methods that have both. The methods disagree on it if two put it in opposite orders, each by more than any stated margin, and it's otherwise too close to tell if one is within that margin. Signs are counted likewise. A percentage is null where the mean size is within the margin. Agreement between methods doesn't show that they're right.", "quantities": [{"quantity": "the barrier for one neutral atom to pass through, from where it lands on the upper face (0 where it falls into the opening; a low one can hide a deep trap, as it leaves out the energy to get away), in eV", "methods_and_checks": ["Plane-wave PAW DFT in our DFT code, on a neutral, free-standing sheet. r²SCAN+rVV10 (in TaS₂ and NbS₂, rev-vdW-DF2) relaxed the minima and paths, which the learned potential PET-MAD-S 1.6 proposed, and the other functionals are single points at its structures. The barriers are unchecked, as we found no measured one for a metal's passage through a known opening. Against related measurements, mostly on supported sheets or bulk crystals, r²SCAN+rVV10 missed two of our marks. Taking a top under the free atom's energy plus 0.3 eV as passable, it gave 4 of 5 reported outcomes (3 of them inferred with DFT's help), but not the only one that was blocked, Au at bilayer silica. For K on graphene it gave a binding 46% (0.46 eV) stronger, and a height just over 7% lower, than those on graphite, against marks of 25% and 7%. It met our marks on 6 bond lengths in graphene's holes (1.2% off on average; 4 are EXAFS fits of N-doped carbon powders) and on adatoms' sites and magnetism (5 of 6 right, but not Co's site). The search can miss a lower path or minimum. A second one, with other random starts and twice the effort, moved 5 of 58 random cases' barriers by over 0.1 eV: one down by 0.4 eV (53%), and four up by 8 to 14%. Another learned potential led DFT to a barrier over 0.1 eV lower in 2 of 27 (by 4 to 5%), and to such a deeper minimum in 1 of 28 (by 7% of its binding). Cells about twice as large moved 10 barriers by 0.05 eV on average (1.5% of their mean, but 45% of the smallest), and their binding energies by up to 7%, though the cases that depend most on the k-mesh weren't among them. In 4 cases VASP, on the same structures, differed by up to 0.02 eV in the barrier (at most 8%) and up to 0.13 eV in the binding energy (29% of that one)."], "members": [{"member": "no defect", "note": "A trap lies on the path, out of which the atom has to climb about 2.9 eV in r²SCAN+rVV10, more than the barrier from above.", "r²SCAN+rVV10": 1.54, "HSE06+rVV10": 1.84, "rev-vdW-DF2": 1.33, "RPBE": 1.05}, {"member": "one S vacancy in the upper face", "note": "A trap lies on the path, out of which the atom has to climb about 2.1 eV in r²SCAN+rVV10, more than the barrier from above. On the way from below the atom meets a trap, out of which it has to climb about 2.0 eV in r²SCAN+rVV10, more than the barrier from that side.", "r²SCAN+rVV10": 1.7, "HSE06+rVV10": 1.87, "rev-vdW-DF2": 1.47, "RPBE": 1.28}, {"member": "two S vacancies, one in each face and as close as they can be", "note": "From above the atom can stop at a height of 1.5 Å, but a way that never rises more than 0.1 eV above that leads on to a minimum that is 0.13 eV lower, in r²SCAN+rVV10 on the coarser k-mesh. So that minimum is taken as the landing. In r²SCAN+rVV10 the opening holds the atom 2.7 eV more tightly than the perfect sheet does, so getting away costs more than passing. ", "r²SCAN+rVV10": 1.55, "HSE06+rVV10": 1.45, "rev-vdW-DF2": 1.54, "RPBE": 1.54}], "agreement": {"margin": 0.1, "all methods": {"on_each_member's_sign": {"agree": 3, "disagree": 0}, "on_each_pair's_order": {"agree": 0, "disagree": 2, "too_close_to_tell": 1}}, "HSE06+rVV10 against r²SCAN+rVV10": {"on_each_member's_sign": {"agree": 3, "disagree": 0}, "on_each_pair's_order": {"agree": 1, "disagree": 0, "too_close_to_tell": 2}, "mean_difference": 0.123, "mean_absolute_difference_as_percent_of_the_mean_size": 11.9, "mean_absolute_difference_in_changes_between_members_as_percent_of_their_mean_size": 250.0}, "rev-vdW-DF2 against r²SCAN+rVV10": {"on_each_member's_sign": {"agree": 3, "disagree": 0}, "on_each_pair's_order": {"agree": 1, "disagree": 0, "too_close_to_tell": 2}, "mean_difference": -0.15, "mean_absolute_difference_as_percent_of_the_mean_size": 9.4, "mean_absolute_difference_in_changes_between_members_as_percent_of_their_mean_size": 137.5}, "RPBE against r²SCAN+rVV10": {"on_each_member's_sign": {"agree": 3, "disagree": 0}, "on_each_pair's_order": {"agree": 1, "disagree": 1, "too_close_to_tell": 1}, "mean_difference": -0.307, "mean_absolute_difference_as_percent_of_the_mean_size": 19.2, "mean_absolute_difference_in_changes_between_members_as_percent_of_their_mean_size": 300.0}}}, {"quantity": "the atom's binding energy in the deepest minimum that was found at the opening with the sheet's atoms in their places, from the free atom (positive where it binds), in eV", "methods_and_checks": ["Plane-wave PAW DFT in our DFT code, on a neutral, free-standing sheet. r²SCAN+rVV10 (in TaS₂ and NbS₂, rev-vdW-DF2) relaxed the minima and paths, which the learned potential PET-MAD-S 1.6 proposed, and the other functionals are single points at its structures. The barriers are unchecked, as we found no measured one for a metal's passage through a known opening. Against related measurements, mostly on supported sheets or bulk crystals, r²SCAN+rVV10 missed two of our marks. Taking a top under the free atom's energy plus 0.3 eV as passable, it gave 4 of 5 reported outcomes (3 of them inferred with DFT's help), but not the only one that was blocked, Au at bilayer silica. For K on graphene it gave a binding 46% (0.46 eV) stronger, and a height just over 7% lower, than those on graphite, against marks of 25% and 7%. It met our marks on 6 bond lengths in graphene's holes (1.2% off on average; 4 are EXAFS fits of N-doped carbon powders) and on adatoms' sites and magnetism (5 of 6 right, but not Co's site). The search can miss a lower path or minimum. A second one, with other random starts and twice the effort, moved 5 of 58 random cases' barriers by over 0.1 eV: one down by 0.4 eV (53%), and four up by 8 to 14%. Another learned potential led DFT to a barrier over 0.1 eV lower in 2 of 27 (by 4 to 5%), and to such a deeper minimum in 1 of 28 (by 7% of its binding). Cells about twice as large moved 10 barriers by 0.05 eV on average (1.5% of their mean, but 45% of the smallest), and their binding energies by up to 7%, though the cases that depend most on the k-mesh weren't among them. In 4 cases VASP, on the same structures, differed by up to 0.02 eV in the barrier (at most 8%) and up to 0.13 eV in the binding energy (29% of that one)."], "members": [{"member": "no defect", "note": "In its deepest minimum the guest has taken the site of one Pt, which it has pushed 1.7 Å away. That minimum still counts, as that atom keeps at least half of its bonds.", "r²SCAN+rVV10": 6.27, "HSE06+rVV10": 6.25, "rev-vdW-DF2": 6.01, "RPBE": 5.38}, {"member": "one S vacancy in the upper face", "note": "In its deepest minimum the guest has opened a bond of the sheet, and pushed one Pt 1.6 Å from its site. That minimum still counts, as each atom keeps at least half of its bonds.", "r²SCAN+rVV10": 6.82, "HSE06+rVV10": 6.8, "rev-vdW-DF2": 6.48, "RPBE": 5.77}, {"member": "two S vacancies, one in each face and as close as they can be", "note": "In r²SCAN+rVV10 a minimum with an atom of the sheet out of its place lies 0.28 eV deeper. ", "r²SCAN+rVV10": 7.52, "HSE06+rVV10": 7.54, "rev-vdW-DF2": 7.14, "RPBE": 6.4}], "agreement": {"margin": 0.1, "all methods": {"on_each_member's_sign": {"agree": 3, "disagree": 0}, "on_each_pair's_order": {"agree": 3, "disagree": 0}}, "HSE06+rVV10 against r²SCAN+rVV10": {"on_each_member's_sign": {"agree": 3, "disagree": 0}, "on_each_pair's_order": {"agree": 3, "disagree": 0}, "mean_difference": -0.00667, "mean_absolute_difference_as_percent_of_the_mean_size": 0.3, "mean_absolute_difference_in_changes_between_members_as_percent_of_their_mean_size": 3.2}, "rev-vdW-DF2 against r²SCAN+rVV10": {"on_each_member's_sign": {"agree": 3, "disagree": 0}, "on_each_pair's_order": {"agree": 3, "disagree": 0}, "mean_difference": -0.327, "mean_absolute_difference_as_percent_of_the_mean_size": 4.8, "mean_absolute_difference_in_changes_between_members_as_percent_of_their_mean_size": 9.6}, "RPBE against r²SCAN+rVV10": {"on_each_member's_sign": {"agree": 3, "disagree": 0}, "on_each_pair's_order": {"agree": 3, "disagree": 0}, "mean_difference": -1.02, "mean_absolute_difference_as_percent_of_the_mean_size": 14.8, "mean_absolute_difference_in_changes_between_members_as_percent_of_their_mean_size": 18.4}}}]}